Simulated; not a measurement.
{"material": "amorphous Al₆₅Ca₁₉P₁₆ oxide", "family": "silicate glasses and oxynitrides", "design": {"base": "Al", "second": "Ca", "second_percent": 19, "third": "P", "third_percent": 16, "fourth": null, "fourth_percent": 0, "nitrogen": 0}, "nominal_atomic_percent": {"Al": 25.34, "Ca": 7.41, "O": 61.01, "P": 6.24}, "method": "The learned potential PET-MAD-S 1.6 cooled 6 melts of about 101 atoms (starting temperature 3100 to 3700 K) at 69 to 81 K/ps, with its pressure corrected to DFT's, to 45% of their starting temperature, and then to 300 K in a few ps. r²SCAN+rVV10 then relaxed each glass's atoms and volume at 0 K. Springs kept the hot anions from pairing. So fast a quench leaves more disorder than a real glass has, and the composition may really crystallise or unmix. VASP then calculated the cells in r²SCAN+rVV10 at one k-point, without spin. A cell counts as relaxed if no force is over 0.15 eV/Å. A learned potential proposes how the ions follow a strain or a field, and directions in which it slides are pinned. That can leave one cell's modulus a fifth too high. The moduli are Voigt's averages, an upper bound. Neighbours are counted within 1.32 times the cation's usual distance to its three nearest anions, and their means are over the cations. The mean bond length averages each kind of bond's median. The formation energy is from the elements' crystals and molecules, whose runs had their own cutoff and k-meshes, with no correction. The electrons' responses are plain r²SCAN's. The spectrum is of independent electrons on a finer mesh, with the empty bands raised by HSE06's shift. Tauc's line is fitted where α is 30,000 to 200,000 per cm, and no gap is given where it ends well below the cells' lowest transitions. The index is at 633 nm, from ε∞ in a finite field, with that spectrum's dispersion.", "check_against_measurements": {"summary": "Against measurements on dense films and bulk glasses of oxides and oxynitrides, this method's mean error, and its root-mean-square error in a change, were: density 1% low and 5% (45 cases); Young's modulus 18% low and 21% (29 cases); index 1% high and 3% (34 cases); dielectric constant κ 3% low and 37% (76 cases); Tauc gap 13% low and 23% (31 cases, and 1 with no value). Over amorphous materials of all sorts, they were 1% high and 2% for 50 bond lengths, and 1% high and 13% for 53 coordination numbers. No formation energy or thermal conductivity was compared.", "properties": {"density": {"bar": "met", "least_change_taken_as_resolved": "12%"}, "Young's modulus": {"bar": "missed, with an error in a change of 21% (23% among films), against a bar of 11% and 64% for predicting no change", "least_change_taken_as_resolved": "26%"}, "refractive index": {"bar": "missed, with an error in a change of 4.1% among films, against a bar of 3.5% and 19% for predicting no change", "least_change_taken_as_resolved": "7%"}, "dielectric constant κ": {"bar": "missed, with an error in a change of 37% (45% among films), against a bar of 15% and 90% for predicting no change", "least_change_taken_as_resolved": "57%"}, "Tauc gap": {"bar": "missed, with an error in a change of 23%, against a bar of 9% and 39% for predicting no change", "least_change_taken_as_resolved": "26%"}, "mean bond length": {"bar": "missed, with an error in a change of 2.7% among films, against a bar of 2% and 22% for predicting no change", "least_change_taken_as_resolved": "4%"}, "mean coordination number": {"bar": "missed, with an error in a change of 13% (15% among films), against a bar of 10% and 69% for predicting no change", "least_change_taken_as_resolved": "17%"}}}, "density_g_per_cm3": {"mean": 2.877, "standard_error": 0.02, "cells": 6}, "youngs_modulus_gpa": {"mean": 95.421, "standard_error": 3.706, "cells": 6}, "refractive_index": {"mean": 1.627, "standard_error": 0.006, "cells": 4}, "static_dielectric_constant": {"mean": 7.944, "standard_error": 0.376, "cells": 4}, "tauc_gap_ev": {"mean": 5.988, "standard_error": 0.061, "cells": 4}, "mean_coordination": {"mean": 4.629, "standard_error": 0.035, "cells": 6}, "mean_bond_length_angstrom": {"mean": 1.914, "standard_error": 0.004, "cells": 6}, "formation_energy_ev_per_atom": {"mean": -3.124, "standard_error": 0.009, "cells": 6}, "reuss_lower_bound_on_youngs_modulus_gpa": 87.315, "neighbours": {"Al": {"O": {"number": 4.26, "median_distance_angstrom": 1.782}}, "Ca": {"O": {"number": 6.422, "median_distance_angstrom": 2.414}}, "O": {"Al": {"number": 1.768, "median_distance_angstrom": 1.782}, "Ca": {"number": 0.779, "median_distance_angstrom": 2.414}, "P": {"number": 0.41, "median_distance_angstrom": 1.533}}, "P": {"O": {"number": 4.0, "median_distance_angstrom": 1.533}}}, "spectrum": {"note": "Near and below the gap it includes the defect states that so fast a quench leaves.", "photon_energy_ev": [5.0, 5.5, 6.0, 6.5, 7.0, 7.5, 8.0, 8.5, 9.0], "epsilon_2": [0.003, 0.005, 0.021, 0.09, 0.197, 0.37, 0.583, 0.915, 1.283]}, "notes_on_the_results": {"remarks": ["HSE06's highest filled and lowest empty levels at Γ, which may be a defect's, lie 4.77, 5.54, 5.65, 5.68 eV apart in the cells. It puts the six levels on each side of the gap 1.19 eV further apart, on average, than r²SCAN does.", "Tauc's line is fitted to the cells' mean r²SCAN spectrum of independent electrons, raised by that much, where α is 30,000 to 200,000 cm⁻¹. α first reaches 10,000 cm⁻¹ at 6.40 eV and 100,000 cm⁻¹ at 7.75 eV.", "The cells' own indices are 1.626, 1.613, 1.640, 1.630, and those cells' mean density is 2.882 g/cm³."]}, "run_times": ["melt and quench on the learned potential PET-MAD-S 1.6 (with VASP's single points, to correct its pressure), 6 runs (100 to 102 atoms): 4,630 to 6,630 s each on 4 vCPUs (AMD EPYC, Intel Xeon).", "r²SCAN+rVV10 relaxation in VASP, 6 runs (100 to 102 atoms): 200 to 934 s each on 16 vCPUs (AMD EPYC, Intel Xeon).", "r²SCAN response to a field in VASP, 4 runs (100 to 102 atoms): 664 to 2,480 s each on 16 vCPUs (AMD EPYC, Intel Xeon).", "r²SCAN+rVV10 force constants in VASP, 4 runs (100 to 102 atoms): 351 to 1,904 s each on 16 vCPUs (AMD EPYC, Intel Xeon).", "r²SCAN+rVV10 elastic constants in VASP, 6 runs (100 to 102 atoms): 884 to 1,880 s each on 16 vCPUs (AMD EPYC).", "HSE06 levels in VASP, 4 runs (100 to 102 atoms): 146 to 234 s each on 16 vCPUs (AMD EPYC, Intel Xeon).", "r²SCAN optical spectrum in VASP, 4 runs (100 to 102 atoms): 593 to 874 s each on 16 vCPUs (AMD EPYC)."]}